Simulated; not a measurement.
{"formula": "PuIBr", "space_group": "C2/m", "property": "magnetic ground state among collinear orders", "method": {"name": "r²SCAN+rVV10", "program": "dft", "known_error": "On compounds of Ce, Yb and the actinides in our tests, it told rightly whether a magnet has a net moment or is an antiferromagnet in 29 of 41, and gave moments to 30 of 43 that have no magnetic order."}, "notes": ["The moments are spins alone, and a site's is that within a sphere whose radius is about 0.4 of its atom's shortest bond.", "The values with spin–orbit coupling rest on a further run, with no atom moved and the spins started along c. All the others leave it out. A small change in an actinide's spin doesn't show that the coupling matters little.", "The polarisation is averaged over about 0.1 eV.", "A partly filled 5f shell has several states in r²SCAN, and a calculation can end in one that is up to 0.1 eV per atom above the lowest, with another gap and another ranking of the magnetic orders. In our tests, r²SCAN's volumes for metals with moments on plutonium ran from 6% too small to 10% too large. In our tests, r²SCAN put plutonium's dihalides, Pu₂Cl₅ and Pu₂Br₅ 50 to 150 meV per atom below mixtures of the metal and the trihalide. That is doubtful, since a study of the phase diagram of Pu and PuCl₃ found no lower chloride (Los Alamos report LADC-5728).", "The moments on plutonium are the spins alone, without the orbital moment, which opposes the spin and is usually as large or larger. The real moments on plutonium, and their order, may be quite different, and in many such metals they vanish. With five 5f electrons plutonium's real moment is about 1 μB at most, and with six it is zero, so a larger spin here doesn't mean a larger real moment.", "Without a U, r²SCAN+rVV10 can turn an insulating oxide or halide with moments into a metal.", "r²SCAN+rVV10 can give a metal moments that are too large, or that the real one lacks, and can choose the wrong order."], "caution": "Some of these results are doubtful; see the notes after them.", "structure": {"cell": {"a": 15.722, "b": 4.12, "c": 7.077, "beta": 114.8}, "sites": [["Pu", "4i", 0.2495, 0, 0.2618], ["I", "4i", 0.1091, 0, 0.7858], ["Br", "4i", 0.3797, 0, 0.7077]], "relaxed_in": "r²SCAN+rVV10", "starting_structure": "a calculated one from the Alexandria database"}, "values": {"magnetic_order": "ferromagnetic", "kind_of_order_is_decided_in_this_method": false, "net_moment_μB_per_formula_unit": 6.0, "magnetisation_T": 0.67, "site_moments_μB": {"Pu": 5.29, "I": -0.04}, "spin_polarisation_at_fermi_level_percent": 100, "whole_band_gap_of_the_insulating_spin_eV": 3.8, "with_spin_orbit": {"sizes_of_spin_moments_μB": {"Pu": 5.1}, "net_spin_moment_μB_per_formula_unit": 5.87}, "without_it_on_the_same_k_points": {"sizes_of_spin_moments_μB": {"Pu": 5.29}, "net_spin_moment_μB_per_formula_unit": 6.0}, "list_of_orders": [{"order": "parallel spins", "energy_meV_per_magnetic_atom": 0}, {"order": "spins opposed in none of the Pu–Pu pairs at 3.95 Å, none at 4.25 Å and half at 7.13 Å", "energy_meV_per_magnetic_atom": 1.0}, {"order": "spins opposed in none of the Pu–Pu pairs at 3.95 Å, none at 4.25 Å and all at 7.13 Å", "energy_meV_per_magnetic_atom": 1.9}, {"order": "spins opposed in none of the Pu–Pu pairs at 3.95 Å, all at 4.25 Å and all at 7.13 Å", "energy_meV_per_magnetic_atom": 96}, {"order": "spins opposed in all of the Pu–Pu pairs at 3.95 Å, none at 4.25 Å and none at 7.13 Å", "energy_meV_per_magnetic_atom": 135}]}, "ground_state": {"method": "r²SCAN+rVV10", "program": "dft", "energy_above_hull_meV_per_atom": 37}, "notes_on_the_results": {"notes": ["By their coarse meshes of k-points, the list's energies can be several meV off.", "The magnetic order is undecided, since the lowest states are too close to rank with confidence. One of them has opposed spins and no net moment, and the values are for another.", "This is the lowest state found from 13 collinear starts. The list's distances and energies, per Pu, are from rougher runs with fewer k-points, on the structure relaxed from parallel spins. With the full k-points, and relaxed only where that promised a gain, the best other state of short period (spins opposed in none of the pairs at 3.95 Å, none at 4.25 Å and all at 7.13 Å) lies 2.0 meV per Pu higher. An order that turns over less often, as with two layers up and two down, or unevenly, as with one spin in four, lies closer to parallel spins, at +1.0 meV per Pu with the full k-points, but isn't counted as the best other state. The list leaves out further states, from +96 up.", "It is a half-metal, with its gap in the minority spin. DFT can miss strong correlation in the 5f bands of plutonium, so the real states at the Fermi level may be quite different."]}}